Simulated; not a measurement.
{"formula": "AgIn3P2Se2", "space_group": "P-4m2", "property": "piezoelectric response", "method": {"name": "r²SCAN+rVV10, from the Berry phases and stresses of strained cells, the Born charges and the vibrations at Γ, at 0 K, with the response to a field in r²SCAN", "program": "dft", "known_error": "In our tests of r²SCAN on three crystals like wurtzite, d₃₃ was 2 to 20% from the measured one, and a soft crystal's coefficients, or those whose electrons' and atoms' parts largely cancel, can be much further off."}, "notes": ["The coefficients are the independent ones of one domain, in Voigt's notation, with x along a and y in the plane of a and b. e is for a held strain, and d for a free crystal.", "The remaining notes are on the crystal's structure and ground state.", "r²SCAN+rVV10 puts Cu's and Ag's filled d levels too high, so such a compound's gap is typically 0.6 to 1.1 eV too narrow, and can close."], "caution": "Some of these results are doubtful; see the notes after them.", "values": {"largest_longitudinal_e_C_per_m2": 0.2, "largest_longitudinal_d_pC_per_N": 4.1, "largest_shear_d_pC_per_N": 8.2, "size_of_hydrostatic_d_pC_per_N": 0.0, "largest_longitudinal_g_mV_m_per_N": 37.8, "largest_thickness_coupling_k2_percent": 0.4, "largest_shear_thickness_coupling_k2_percent": 1.3, "largest_clamped_film_e31f_C_per_m2": 0.21, "largest_harvesting_figure_GPa": 0.4, "e_C_per_m2": {"e15": 0.18, "e31": 0.15}, "d_pC_per_N": {"d15": 8.2, "d31": 2.3}, "elastic_constants_GPa": {"C11": 99.6, "C12": 33.4, "C13": 52.2, "C33": 81.4, "C44": 21.9, "C66": 13.1}}, "structure": {"cell": {"a": 4.173, "c": 12.184}, "sites": [["Ag", "1a", 0, 0, 0], ["In", "1d", 0, 0, 0.5], ["In", "2f", 0.5, 0.5, 0.2598], ["P", "2g", 0, 0.5, 0.3796], ["Se", "2g", 0, 0.5, 0.8686]], "relaxed_in": "r²SCAN+rVV10", "starting_structure": "a calculated one, made by putting other elements into a structure from the Materials Project or the Crystallography Open Database and relaxing it with the learned potential PET-OMat"}, "ground_state": {"method": "r²SCAN+rVV10", "program": "dft", "energy_above_hull_meV_per_atom": 12, "magnetic_order": "none"}, "notes_on_the_results": {"notes": ["The longitudinal e is largest in size along (x, y, z) = (0.82, 0.00, 0.58), at +0.20 C/m². Of that, −0.81 comes from the electrons with the atoms held, and +1.01 from the atoms' shifts.", "A plate's most nearly longitudinal thickness vibration has a coupling k² of up to 0.4%, with the plate's normal along (x, y, z) = (0.80, 0.00, 0.61). Along it, the static permittivity with the cell held is 11.9, and the stiffness against stretching is 96 GPa. A shear thickness vibration's k² is up to 1.3%, with the normal along a.", "In a film that its substrate holds in the plane, the transverse coefficient e₃₁,f, which is the charge on its faces for a stretch in the plane, is up to 0.21 C/m² in size, with the film's normal along (x, y, z) = (0.83, 0.00, 0.56). The harvesting figure e₃₁,f²/ε is up to 0.4 GPa, with the normal along (x, y, z) = (0.83, 0.00, 0.56), where the film's relative permittivity is 12.1.", "In size, the largest longitudinal d is 4.1 pC/N, along (x, y, z) = (0.82, 0.00, 0.58). The largest voltage coefficient g of a plate with electrodes on its faces, which is d over the free crystal's permittivity, both along its normal, is 37.8 mV m/N, along (x, y, z) = (0.81, 0.00, 0.59). The largest shear coefficient of any cut is 8.2 pC/N in size, with the field along a, and the shear in a plane that contains the field. The crystal isn't polar, so an equal pressure on all sides gives no polarisation.", "The electrons' and the atoms' parts largely cancel, so e and the figures that follow from it are rough."]}, "run_times": {"this_property": ["r²SCAN+rVV10 finite-difference Γ-point phonons with their ground state (8 atoms, 243 k-points): 1.8 min on 16 vCPUs (AMD EPYC).", "r²SCAN DFPT permittivity and Born charges with their ground state (8 atoms, 243 k-points, 1,176-point k-mesh for the field's response in a reduced basis): 67 s on 16 vCPUs (AMD EPYC).", "r²SCAN+rVV10 single point with Berry-phase polarisation (8 atoms, 484 k-points): 44 s on 4 vCPUs (AMD EPYC).", "r²SCAN+rVV10 single point with Berry-phase polarisation, 4 runs (8 atoms, 484 k-points): 52 to 80 s each on 16 vCPUs (Intel Xeon), summing to 4.0 min.", "Together these used 1.9 vCPU-hours."]}}